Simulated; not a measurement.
{"material": "P6₃/mmc Lu(0001) on P6₃/mmc Hf(10-11)", "family": "joints between two conductors", "design": {"substrate": "Hf", "film": "Lu", "fit": 1}, "method": "One abrupt interface between two stoichiometric slabs in vacuum, at 0 K, with the film strained to the substrate. Indices are on the axes of each space group's standard setting. Each crystal was relaxed beforehand in r²SCAN+rVV10 in VASP. The learned potential PET-MAD ranked its faces and endings, and with D3 chose the arrangement, and but for magnetic metals and some other magnets set the film's thinning and inner displacements and each slab's far face, which DFT holds as they are. r²SCAN+rVV10 in our DFT code (PAW, 480 eV, dipole correction) relaxed up to 6 Å on each side of the interface, and the same atoms of each slab alone, for up to three pairs of endings. The values are those of the pair with the highest work of separation less the cost of its two cuts, which is the potential's less what the bare slabs gain in DFT.", "check_against_measurements": {"summary": "The works were compared with published values for 30 pairs. The 6 pairs of solid elements, whose values rest on estimated surface energies, were 0.27 J/m² off (root mean square), but the 24 of a metal on a carbide, nitride or boride, mostly measured as liquid drops and then raised by 28% (the median by which the solid metals' calculated surface energies exceed their liquids' measured surface tensions), were 1.3 J/m² too high on average, and their differences hardly beat predicting none (1.15 against 1.26 J/m²). The work functions of 41 faces, nearly all of elements, were 0.31 eV off, and 0.11 eV too low on average. Works between other compounds, and the distance, are unchecked. About a fifth of the library was added after this comparison: most of its magnets, ordered alloys and semimetals, every crystal of over 24 atoms, and those with Pr, Nd or a noble gas.", "properties": {"work of separation": {"bar": "missed, with an error in a change of 1.18 J/m², against a bar of 0.45 and 1.44 for predicting no change", "least_change_taken_as_resolved": "1.45 J/m²"}, "contact potential": {"bar": "missed, with an error in a change of 0.41 eV, against a bar of 0.30 and 0.82 for predicting no change", "least_change_taken_as_resolved": "0.45 eV"}}}, "known_limit": "Where our DFT code holds a lanthanide's 4f shell in the core, it uses pslibrary's PAW files with an added f projector. That projector was set by agreement with VASP, so a repeat in VASP isn't wholly independent.", "warnings": ["The 4f electrons of Lu are held in the core, as for a trivalent atom, by pslibrary's PAW files with an added f projector that was set by agreement with VASP.", "Nothing tests how far the two crystals would react in time, or whether this interface could be grown. Other faces, endings or oxygen contents can give very different values."], "substrate": {"formula": "Hf", "space_group": "P6_3/mmc", "lattice_lengths_A": [3.183, 3.183, 5.022], "face": "(10-11)", "cells_in_the_ending": 1, "outer_planes_before_relaxing": "Hf, Hf at 0.4 Å, Hf at 2.4 Å, Hf at 2.8 Å", "bare_work_function_eV": 4.02}, "film": {"formula": "Lu", "space_group": "P6_3/mmc", "lattice_lengths_A": [3.5, 3.5, 5.46], "face": "(0001)", "cells_in_the_ending": 1, "outer_planes_before_relaxing": "Lu, Lu at 2.7 Å", "note": "The lattice lengths are the unstrained crystal's, and the bare levels the strained film's.", "bare_work_function_eV": 3.67}, "fit": "7 cells of Lu(0001) on 4 of Hf(10-11), with [1-100] along [2-1-1-3], in 72.9 Å² and 75 atoms; the film is strained by +1.2% and −2.9% in the plane and +0.6% along its normal", "values": {"work_of_separation_J_per_m2": 3.21, "shortest_distance_across_A": 3.01, "contact_potential_eV": -0.36}, "standard_errors": {}, "definitions": {"work_of_separation_J_per_m2": "The energy to part the interface into two relaxed slabs, with the film still strained.", "shortest_distance_across_A": "The shortest distance between an atom of the substrate and one of the film.", "contact_potential_eV": "The film's work function less the substrate's, on the bare faces that join."}, "search": ["the learned potential PET-MAD, with D3's dispersion, relaxed 32 placings, and has a work of separation of 3.34 J/m² for this one", "Hf ends, before relaxing and in one cell of its face, in Hf, Hf at 0.4 Å, Hf at 2.4 Å, Hf at 2.8 Å", "Lu ends, before relaxing and in one cell of its face, in Lu, Lu at 2.7 Å"], "other_endings": [], "bonding": "shortest distance across 3.01 Å (Lu–Hf, the film's atom first); contacts within 1.17 times their covalent radii and 0.7 Å of both atoms' shortest: Lu–Hf 28.8 per nm² at 3.01–3.67 Å", "structure": {"cell_A": [[1.591, 5.729, 0.0], [-11.14, 5.729, 0.0], [0.0, 0.0, 38.4]], "symbols": "Hf Hf Hf Hf Hf Hf Hf Hf Hf Hf Hf Hf Hf Hf Hf Hf Hf Hf Hf Hf Hf Hf Hf Hf Hf Hf Hf Hf Hf Hf Hf Hf Hf Hf Hf Hf Hf Hf Hf Hf Lu Lu Lu Lu Lu Lu Lu Lu Lu Lu Lu Lu Lu Lu Lu Lu Lu Lu Lu Lu Lu Lu Lu Lu Lu Lu Lu Lu Lu Lu Lu Lu Lu Lu Lu", "substrate_atoms": 40, "positions_from_the_learned_potential_A": [[-7.96, 6.89, 7.59], [-7.96, 10.04, 7.95], [-6.36, 8.16, 9.84], [-7.96, 5.52, 10.31], [-7.96, 9.46, 12.32], [-6.37, 6.82, 12.73], [-7.96, 5.03, 14.76], [-7.96, 8.11, 15.15], [-6.39, 6.31, 17.21], [-6.37, 9.37, 17.49], [-4.77, 6.89, 7.59], [-6.37, 4.31, 7.95], [-3.18, 8.16, 9.84], [-4.78, 5.52, 10.31], [-6.37, 3.73, 12.32], [-3.18, 6.82, 12.73], [-4.77, 5.03, 14.75], [-4.77, 8.11, 15.15], [-3.14, 6.33, 17.2], [-4.84, 3.7, 17.5], [0.0, 1.16, 7.59], [-0.0, 4.31, 7.95], [-9.55, 8.16, 9.84], [-9.55, 11.25, 10.31], [0.0, 3.73, 12.32], [-9.55, 6.82, 12.73], [-9.55, 10.79, 14.76], [-0.0, 2.4, 15.15], [-9.51, 6.33, 17.18], [-9.55, 9.4, 17.49], [-1.59, 6.89, 7.59], [-3.19, 4.31, 7.95], [-1.59, 2.43, 9.84], [-1.59, 5.52, 10.31], [-3.18, 3.73, 12.32], [-1.59, 1.09, 12.73], [-1.58, 5.06, 14.76], [-3.17, 2.4, 15.15], [0.11, 6.39, 17.24], [-1.62, 3.79, 17.53], [-1.15, 6.19, 30.81], [-0.82, 1.0, 28.17], [-1.14, 6.2, 25.44], [-0.86, 0.97, 22.74], [-1.25, 6.12, 19.97], [-3.65, 3.74, 30.81], [-1.73, 4.28, 28.17], [-3.64, 3.75, 25.44], [-1.69, 4.24, 22.77], [-3.55, 3.76, 20.16], [-7.06, 4.56, 30.81], [-5.14, 5.1, 28.17], [-7.05, 4.57, 25.44], [-5.12, 5.13, 22.76], [-6.95, 4.74, 20.08], [-4.56, 7.01, 30.81], [-2.64, 7.55, 28.17], [-4.55, 7.02, 25.44], [-2.67, 7.53, 22.73], [-4.61, 7.23, 19.85], [-8.88, 11.1, 30.81], [-8.55, 5.91, 28.17], [-10.46, 5.38, 25.44], [-8.58, 5.93, 22.73], [-8.93, 11.04, 20.0], [-7.97, 7.83, 30.81], [-6.05, 8.37, 28.17], [-7.96, 7.84, 25.44], [-6.07, 8.39, 22.71], [-7.98, 7.84, 19.87], [-0.24, 2.92, 30.81], [-9.46, 9.19, 28.17], [-0.23, 2.93, 25.44], [-9.46, 9.16, 22.73], [-0.2, 2.73, 20.0]], "relaxed_positions_A": [[-7.96, 6.89, 7.59], [-7.96, 10.04, 7.95], [-6.36, 8.16, 9.84], [-7.96, 5.52, 10.31], [-7.96, 9.46, 12.32], [-6.37, 6.82, 12.73], [-7.96, 5.04, 14.76], [-7.96, 8.12, 15.15], [-6.39, 6.28, 17.17], [-6.35, 9.32, 17.5], [-4.77, 6.89, 7.59], [-6.37, 4.31, 7.95], [-3.18, 8.16, 9.84], [-4.78, 5.52, 10.31], [-6.37, 3.73, 12.32], [-3.18, 6.82, 12.73], [-4.77, 5.06, 14.74], [-4.79, 8.14, 15.15], [-3.14, 6.36, 17.14], [-4.82, 3.68, 17.47], [0.0, 1.16, 7.59], [-0.0, 4.31, 7.95], [-9.55, 8.16, 9.84], [-9.55, 11.25, 10.31], [0.0, 3.73, 12.32], [-9.55, 6.82, 12.73], [-9.55, 10.79, 14.74], [0.0, 2.4, 15.14], [-9.52, 6.3, 17.15], [-9.59, 9.38, 17.49], [-1.59, 6.89, 7.59], [-3.19, 4.31, 7.95], [-1.59, 2.43, 9.84], [-1.59, 5.52, 10.31], [-3.18, 3.73, 12.32], [-1.59, 1.09, 12.73], [-1.57, 5.07, 14.74], [-3.18, 2.42, 15.13], [0.08, 6.39, 17.18], [-1.65, 3.77, 17.52], [-1.17, 6.22, 30.93], [-0.83, 1.03, 28.28], [-1.16, 6.23, 25.55], [-0.88, 1.0, 22.82], [-1.3, 6.08, 19.97], [-3.67, 3.77, 30.93], [-1.74, 4.31, 28.28], [-3.66, 3.78, 25.55], [-1.72, 4.27, 22.83], [-3.6, 3.66, 20.22], [-7.08, 4.59, 30.93], [-5.15, 5.13, 28.28], [-7.07, 4.6, 25.55], [-5.14, 5.15, 22.84], [-7.02, 4.77, 20.1], [-4.58, 7.04, 30.93], [-2.65, 7.58, 28.28], [-4.57, 7.05, 25.55], [-2.69, 7.55, 22.83], [-4.65, 7.2, 19.87], [-8.9, 11.13, 30.93], [-8.56, 5.94, 28.28], [-10.48, 5.41, 25.55], [-8.58, 5.99, 22.82], [-8.98, 11.08, 20.02], [-7.99, 7.86, 30.93], [-6.06, 8.4, 28.28], [-7.98, 7.87, 25.55], [-6.07, 8.44, 22.77], [-8.0, 7.88, 19.86], [-0.26, 2.95, 30.93], [-9.47, 9.22, 28.28], [-0.25, 2.96, 25.55], [-9.46, 9.22, 22.8], [-0.2, 2.77, 20.04]], "largest_force_eV_per_A": 0.029}, "run_times": ["structure search with the learned potential PET-MAD and D3 (75 atoms): 86 s on 16 vCPUs (AMD EPYC).", "r²SCAN+rVV10 relaxation of a slab in our DFT code, 2 runs (35 to 75 atoms): 261 to 1,933 s each on 16 vCPUs (Intel Xeon).", "r²SCAN+rVV10 single point of a slab in our DFT code, 2 runs (35 to 75 atoms): 123 to 2,363 s each on 16 vCPUs (Intel Xeon).", "r²SCAN+rVV10 relaxation of a slab in our DFT code (40 atoms): 137 s on 16 vCPUs (Intel Xeon).", "r²SCAN+rVV10 single point of a slab in our DFT code (40 atoms): 123 s on 16 vCPUs (Intel Xeon)."]}